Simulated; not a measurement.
{"formula": "Cu2ICl", "space_group": "I-42d", "property": "Bader charges", "method": {"name": "r²SCAN, with Bader's analysis of the density", "program": "our DFT code", "known_error": "In our tests on over 100 crystals, our DFT code's and VASP's mean charges of an element differed by 0.01 e in the median, and by about 0.3 e at most, in perchlorates, where our DFT code's match a calculation with all the electrons."}, "notes": ["A Bader charge is not an oxidation state: in a salt it's usually smaller, and in an alloy it also counts how the atoms share the space.", "Our own script averages the atoms' charges, and gives any maximum of the density on a bond between two like atoms of a non-metal or metalloid to those atoms.", "The values leave out spin–orbit coupling.", "The remaining notes are on the crystal's structure and ground state.", "r²SCAN binds monovalent Cu in halides too weakly against divalent Cu and the metal, by 0.3 to 0.5 eV for each Cu atom in our tests against measurement. So it makes the real CuCl, CuBr and CuI unstable, and halides with less Cu too stable.", "r²SCAN puts Cu's and Ag's filled d levels too high, so such a compound's gap is typically 1 to 2 eV too narrow, and can close."], "structure": {"cell": {"a": 5.645, "c": 11.58}, "sites": [["Cu", "8d", 0.2868, 0.25, 0.125], ["I", "4a", 0, 0, 0], ["Cl", "4b", 0, 0, 0.5]], "relaxed_in": "r²SCAN", "starting_structure": "a calculated one from the Alexandria database"}, "values": {"mean_charges_e": {"Cu": 0.51, "I": -0.37, "Cl": -0.65}, "mean_basin_volumes_Å3": {"Cu": 15.6, "I": 36.5, "Cl": 24.6}}, "ground_state": {"method": "r²SCAN", "program": "our DFT code", "energy_above_hull_meV_per_atom": 55, "magnetic_order": "none"}, "run_times": {"this_property": ["Our DFT code, r²SCAN single point with Bader charges (8 atoms, 200 k-points): 23 s on 4 vCPUs (Intel Xeon)."]}}